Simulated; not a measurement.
{"formula": "Ca2YRh4Sb3", "space_group": "P-4m2", "property": "optical response and colour of a metal", "method": {"name": "r²SCAN", "program": "dft", "known_error": "In our tests on 21 metals, its reflectance near 633 nm missed the measured one by 4 percentage points in the median, but by 19 to 28 in copper, TiN and AuAl₂, and in an earlier test by 38 in VN."}, "notes": ["The spectrum is that of independent particles, without local fields or spin–orbit coupling. The free electrons' damping isn't calculated, but taken as 0.1 eV. The transitions between bands are smeared by 0.1 eV, and their lifetimes, which would smooth peaks and dips, are left out.", "A reflectance is a flat surface's at normal incidence, and the colour is that of its mirror reflection in daylight. They and ε are means over polarisations. The film is free-standing and has that mean ε, and the sunlight is AM1.5G. The sphere is far smaller than the wavelength, and a value for a range is a mean over photon energy.", "The lowest plasmon is taken as the first energy at which ε₁ rises through zero with an ε₂ under 2, or under 5 if that zero is sharp. The strongest peak of energy loss can lie far higher. Over 8 eV ε₁ often grazes zero, so the plasmon can be many eV wide, and another zero could have counted. Its energy hasn't been tested against measurement."], "structure": {"cell": {"a": 4.368, "c": 11.351}, "sites": [["Ca", "2g", 0, 0.5, 0.2685], ["Y", "1a", 0, 0, 0], ["Rh", "1c", 0.5, 0.5, 0.5], ["Rh", "1d", 0, 0, 0.5], ["Rh", "2g", 0, 0.5, 0.8533], ["Sb", "1b", 0.5, 0.5, 0], ["Sb", "2g", 0, 0.5, 0.6294]], "relaxed_in": "r²SCAN", "starting_structure": "a calculated one from the Alexandria database"}, "values": {"unscreened_plasma_energy_of_free_electrons_eV": 2.59, "least_unscreened_plasma_energy_over_polarisations_eV": 2.46, "polarisation_of_plasmon_and_onset": "along c", "lowest_plasmon_eV": 14.28, "interband_onset_eV": null, "reflectance_percent": {"450 nm": 43, "550 nm": 43, "633 nm": 50, "650 nm": 50}, "permittivity_at_633_nm": {"ε1": 1.5, "ε2": 12}, "interband_ε2": {"0.5 eV": 51, "0.75 eV": 40, "1 eV": 25, "1.25 eV": 19, "1.5 eV": 13, "2 eV": 12, "3 eV": 12, "5 eV": 6.9}, "colour_CIELAB": {"L*": 73, "a*": 2, "b*": 1, "C*": 3}, "sunlight_absorbed_by_an_opaque_piece_percent": 50, "daylight_through_a_10_nm_film_percent": 34, "width_of_hyperbolic_range_eV": 0.0, "absorption_of_a_small_sphere_in_water_um2_per_um3": {"400 to 700 nm": 17, "700 to 1350 nm": 7.1}, "mean_interband_ε2_from_800_to_2500_nm": 28}, "ground_state": {"method": "r²SCAN", "program": "dft", "energy_above_hull_meV_per_atom": 66, "magnetic_order": "none"}, "notes_on_the_results": {"notes": ["The free electrons' plasma energy is 2.59 eV (2.5 across c and 2.8 along c). The plasmon is given for light polarised along c, where the crystal conducts best. That polarisation's ε₁ first rises through zero at 0.52 eV, but with an ε₂ of 69 that is too damped to count as a plasmon. The lowest zero that is sharp, or has little loss, is the plasmon at 14.28 eV.", "For light polarised along c, the ε₂ of the transitions between bands is already over 1 at 0.3 eV, the lowest energy that is looked at, so no onset is given. A clear window, in which it stays under 1 just above the plasmon, is looked for only where the plasmon lies under 5 eV.", "At 633 nm, by axis, ε is 7.7 + 13i across c and −11 + 11i along c. Depending on the polarisation, it reflects 41% across c and 69% along c, a contrast of 28 points.", "The absorption of a small sphere of it in water has no strong, clear peak between 0.5 and 5 eV, but rises to 53 μm² per μm³ by 5 eV. The sphere's plasmon needs ε₁ near −3.5 and a small ε₂.", "From 1.13 eV to 2.22 eV, ε₁ is negative for one polarisation and positive for another, and that is the widest of several such stretches. But to count as hyperbolic it has to be larger in size than ε₂ in both, and no such range is 0.05 eV wide. Within that stretch it comes nearest at 1.88 eV, where ε is 7.9 + 13i across c and −11 + 17i along c."]}, "run_times": {"this_property": ["r²SCAN single point with independent-particle optics (10 atoms, 294 k-points, 147-point k-mesh for the optics, 171 bands, k·p interpolation between the k-points): 2.3 min on 4 vCPUs (Intel Xeon)."]}}